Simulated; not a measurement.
{"material": "amorphous Ta₇₂Ga₁₇Hf₁₁ oxide", "family": "optical oxide films and glasses", "design": {"base": "Ta", "second": "Ga", "second_percent": 17, "third": "Hf", "third_percent": 11, "fourth": null, "fourth_percent": 0}, "nominal_atomic_percent": {"Ga": 5.19, "Hf": 3.36, "O": 69.47, "Ta": 21.98}, "method": "One cell of this glass, which learned potentials quenched from the melt and DFT then relaxed. One cell's values scatter about the glass's. Springs kept the hot anions from pairing. So fast a quench leaves more disorder than a real glass has, and the composition may really crystallise or unmix. VASP then calculated the cells in r²SCAN+rVV10 at one k-point, without spin. A learned potential proposes how the ions follow a strain or a field, and directions in which it slides are pinned. That can leave one cell's modulus a fifth too high. The moduli are Voigt's averages, an upper bound. Neighbours are counted within 1.32 times the cation's usual distance to its three nearest anions, and their means are over the cations. The mean bond length averages each kind of bond's median. The formation energy is from the elements' crystals and molecules, with no correction. The electrons' responses are plain r²SCAN's. The spectrum is of independent electrons on a finer mesh, with the empty bands raised by HSE06's shift. Tauc's line is fitted where α is 30,000 to 200,000 per cm, and no gap is given where it ends well below the cells' lowest transitions. The index is at 633 nm, from ε∞ in a finite field, with that spectrum's dispersion.", "check_against_measurements": {"summary": "Against measurements on dense films and bulk glasses of oxides and oxynitrides, this method's mean error, and its root-mean-square error in a change, were: density 1% low and 5% (45 cases); Young's modulus 18% low and 21% (29 cases); index 1% high and 3% (34 cases); dielectric constant κ 3% low and 37% (76 cases); Tauc gap 13% low and 23% (31 cases, and 1 with no value). Over amorphous materials of all sorts, they were 1% high and 2% for 50 bond lengths, and 1% high and 13% for 53 coordination numbers. No formation energy or thermal conductivity was compared.", "properties": {"density": {"bar": "met", "least_change_taken_as_resolved": "12%"}, "Young's modulus": {"bar": "missed, with an error in a change of 21% (23% among films), against a bar of 11% and 64% for predicting no change", "least_change_taken_as_resolved": "26%"}, "refractive index": {"bar": "missed, with an error in a change of 4.1% among films, against a bar of 3.5% and 19% for predicting no change", "least_change_taken_as_resolved": "7%"}, "dielectric constant κ": {"bar": "missed, with an error in a change of 37% (45% among films), against a bar of 15% and 90% for predicting no change", "least_change_taken_as_resolved": "57%"}, "Tauc gap": {"bar": "missed, with an error in a change of 23%, against a bar of 9% and 39% for predicting no change", "least_change_taken_as_resolved": "26%"}, "mean bond length": {"bar": "missed, with an error in a change of 2.7% among films, against a bar of 2% and 22% for predicting no change", "least_change_taken_as_resolved": "4%"}, "mean coordination number": {"bar": "missed, with an error in a change of 13% (15% among films), against a bar of 10% and 69% for predicting no change", "least_change_taken_as_resolved": "17%"}}}, "atoms_in_the_cell": {"Ga": 5, "Hf": 3, "O": 71, "Ta": 23}, "density_g_per_cm3": 7.398, "youngs_modulus_gpa": 92.21, "mean_coordination": 5.613, "mean_bond_length_angstrom": 1.972, "formation_energy_ev_per_atom": -2.952, "bulk_modulus_gpa": 56.361, "shear_modulus_gpa": 37.566, "failures": [], "structure_from_the_learned_potential": {"cubic_cell_side_angstrom": 11.194, "positions_angstrom": {"Ga": [[1.546, 8.58, 4.593], [5.234, 3.441, 0.438], [4.215, 7.71, 7.612], [6.515, 9.423, 8.718], [5.686, 4.998, 3.258]], "Hf": [[3.365, 2.294, 2.583], [3.691, 5.0, 8.988], [11.007, 3.811, 9.305]], "O": [[0.079, 2.339, 4.626], [3.827, 10.34, 1.254], [4.726, 5.048, 10.861], [9.798, 7.9, 7.924], [11.122, 10.59, 0.795], [0.353, 9.706, 6.978], [9.891, 1.598, 1.939], [7.91, 7.183, 0.286], [7.998, 8.224, 4.034], [3.648, 2.321, 0.412], [1.275, 7.311, 6.159], [0.228, 3.067, 7.327], [9.843, 5.61, 5.878], [5.747, 8.851, 7.219], [1.193, 1.005, 6.292], [6.971, 0.204, 1.082], [6.34, 5.835, 1.562], [1.9, 0.415, 11.107], [8.288, 9.918, 8.828], [5.167, 3.615, 8.617], [1.674, 3.381, 2.197], [4.585, 7.348, 5.748], [2.497, 7.131, 3.955], [10.443, 4.666, 11.11], [10.807, 8.586, 4.608], [10.556, 7.328, 10.644], [9.781, 11.148, 5.605], [1.913, 8.884, 0.14], [2.711, 9.957, 5.32], [10.067, 0.66, 8.004], [4.241, 4.917, 4.406], [2.926, 2.368, 4.526], [7.224, 5.167, 9.777], [2.301, 6.301, 10.003], [5.718, 9.811, 4.753], [7.353, 6.521, 6.093], [3.266, 5.973, 7.297], [10.594, 9.707, 9.421], [9.416, 0.767, 10.624], [5.259, 8.099, 0.163], [2.939, 8.974, 8.011], [9.146, 3.279, 8.982], [3.793, 0.282, 6.933], [7.145, 4.143, 7.213], [4.048, 1.274, 9.157], [6.681, 2.768, 10.809], [2.179, 3.678, 9.532], [1.566, 0.298, 8.788], [6.056, 6.916, 3.717], [10.42, 4.104, 2.755], [6.693, 9.032, 1.971], [4.266, 0.595, 3.296], [4.932, 6.723, 9.041], [7.229, 4.46, 4.164], [7.229, 7.797, 9.358], [9.22, 6.627, 2.352], [1.467, 9.361, 2.915], [3.323, 3.049, 7.139], [6.697, 1.642, 8.195], [0.433, 2.103, 10.162], [8.76, 9.536, 0.278], [1.572, 0.901, 2.484], [5.467, 1.42, 5.709], [0.955, 6.356, 1.534], [8.31, 9.295, 6.206], [9.169, 10.455, 2.857], [1.639, 4.654, 5.474], [9.022, 2.873, 5.906], [5.017, 3.491, 2.276], [0.166, 5.596, 8.359], [5.686, 10.332, 10.033]], "Ta": [[11.18, 0.163, 10.22], [8.824, 0.118, 1.121], [2.094, 10.455, 7.261], [6.14, 6.499, 10.616], [10.466, 5.476, 1.576], [10.379, 1.706, 6.389], [6.428, 7.983, 5.429], [1.855, 10.377, 1.496], [7.26, 3.368, 9.104], [9.706, 9.99, 7.482], [1.905, 2.839, 5.978], [5.548, 9.922, 0.653], [1.203, 7.238, 11.065], [2.565, 1.857, 10.068], [3.049, 5.995, 5.288], [7.384, 7.341, 2.271], [0.201, 2.352, 2.779], [10.916, 6.682, 6.973], [8.967, 8.354, 10.094], [4.966, 1.885, 7.547], [8.103, 4.675, 5.772], [9.298, 9.571, 4.469], [4.458, 11.119, 5.001]]}}, "structure_relaxed_by_dft": {"cubic_cell_side_angstrom": 11.153, "positions_angstrom": {"Ga": [[1.549, 8.515, 4.548], [5.234, 3.375, 0.417], [4.182, 7.645, 7.578], [6.45, 9.419, 8.706], [5.682, 4.973, 3.222]], "Hf": [[3.378, 2.287, 2.578], [3.686, 4.947, 8.933], [11.025, 3.861, 9.24]], "O": [[0.104, 2.312, 4.639], [3.729, 10.248, 1.271], [4.703, 4.992, 10.819], [9.699, 7.887, 7.893], [10.993, 10.587, 0.795], [0.358, 9.593, 7.016], [9.84, 1.634, 1.941], [7.881, 7.154, 0.297], [7.943, 8.209, 4.029], [3.637, 2.266, 0.417], [1.373, 7.262, 6.089], [0.29, 3.065, 7.298], [9.836, 5.626, 5.85], [5.71, 8.8, 7.199], [1.181, 0.971, 6.304], [6.905, 0.227, 1.125], [6.324, 5.798, 1.539], [1.815, 0.437, 11.099], [8.226, 9.912, 8.802], [5.201, 3.594, 8.609], [1.7, 3.385, 2.218], [4.555, 7.315, 5.704], [2.543, 7.096, 3.859], [10.465, 4.65, 11.064], [10.722, 8.45, 4.724], [10.484, 7.28, 10.616], [9.765, 11.085, 5.64], [1.824, 8.881, 0.107], [2.685, 9.945, 5.267], [10.074, 0.65, 8.03], [4.238, 4.828, 4.373], [2.96, 2.18, 4.554], [7.229, 5.147, 9.751], [2.314, 6.258, 9.945], [5.68, 9.8, 4.749], [7.322, 6.506, 6.084], [3.259, 5.908, 7.24], [10.513, 9.659, 9.412], [9.326, 0.813, 10.584], [5.243, 8.068, 0.179], [2.938, 8.938, 7.978], [9.171, 3.31, 8.899], [3.797, 0.293, 6.892], [7.12, 4.099, 7.17], [4.053, 1.274, 9.121], [6.718, 2.732, 10.778], [2.173, 3.649, 9.484], [1.592, 0.285, 8.775], [6.027, 6.885, 3.703], [10.409, 4.134, 2.781], [6.649, 9.02, 1.997], [4.333, 0.583, 3.186], [4.91, 6.667, 9.009], [7.246, 4.462, 4.129], [7.169, 7.787, 9.339], [9.207, 6.654, 2.375], [1.301, 9.314, 2.911], [3.352, 3.085, 7.118], [6.713, 1.605, 8.174], [0.413, 2.114, 10.082], [8.671, 9.534, 0.28], [1.548, 0.898, 2.493], [5.472, 1.454, 5.668], [0.968, 6.351, 1.528], [8.223, 9.303, 6.183], [9.168, 10.421, 2.865], [1.656, 4.587, 5.369], [9.025, 2.886, 5.889], [5.037, 3.444, 2.263], [0.179, 5.661, 8.266], [5.628, 10.319, 10.036]], "Ta": [[11.092, 0.196, 10.159], [8.773, 0.147, 1.131], [2.095, 10.41, 7.212], [6.103, 6.457, 10.592], [10.434, 5.49, 1.568], [10.358, 1.701, 6.395], [6.397, 7.978, 5.416], [1.766, 10.335, 1.496], [7.277, 3.351, 9.071], [9.645, 9.948, 7.472], [1.927, 2.811, 5.961], [5.49, 9.904, 0.696], [1.193, 7.201, 10.993], [2.539, 1.818, 10.013], [3.056, 5.96, 5.222], [7.356, 7.324, 2.264], [0.198, 2.372, 2.786], [10.889, 6.764, 6.885], [8.91, 8.332, 10.067], [4.982, 1.885, 7.517], [8.092, 4.685, 5.748], [9.263, 9.524, 4.469], [4.431, 11.136, 4.937]]}}, "run_times": ["melt and quench on the learned potential PET-MAD-S 1.6, 6 runs (98 to 102 atoms): 5,627 to 9,363 s each on 4 vCPUs (AMD EPYC).", "r²SCAN+rVV10 relaxation in VASP, 6 runs (98 to 102 atoms): 803 to 2,530 s each on 16 vCPUs (AMD EPYC, Intel Xeon).", "r²SCAN response to a field in VASP, 4 runs (98 to 102 atoms): 1,320 to 1,817 s each on 16 vCPUs (Intel Xeon).", "r²SCAN+rVV10 force constants in VASP, 4 runs (98 to 102 atoms): 923 to 1,598 s each on 16 vCPUs (AMD EPYC, Intel Xeon).", "r²SCAN+rVV10 elastic constants in VASP, 6 runs (98 to 102 atoms): 1,711 to 2,805 s each on 16 vCPUs (AMD EPYC, Intel Xeon).", "HSE06 levels in VASP, 4 runs (98 to 102 atoms): 269 to 382 s each on 16 vCPUs (Intel Xeon).", "r²SCAN optical spectrum in VASP, 4 runs (98 to 102 atoms): 473 to 681 s each on 16 vCPUs (Intel Xeon)."]}